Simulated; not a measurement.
{"fragment": "HCl", "formula": "HCl", "face": "Mo₃Si(110)", "about": "Part of a network of reactions for the thermal atomic layer deposition of Mo3Si on itself. The slab was cut from the crystal at rev-vdW-DF2's lattice (a = 4.891 Å), and is 6.7 Å thick, with its lowest 44% of atoms held and Si outermost. In rev-vdW-DF2 it had the lowest surface energy of 15 endings of 5 low-index faces that aren't polar, each in its smallest cell, at chemical potentials midway between those of the film's equilibria with its two neighbouring solids. In rev-vdW-DF2's tests of this slab with Cl, CO and an adatom, a finer k-mesh than the energies' moved an energy of adsorption by up to 0.008 eV (0.5%), a wider cell (where the site was the same) by 0.005 eV (0.3%), and more held layers by 0.05 eV (3.1%), where the percentages are of those energies' mean size.", "method": "Plane-wave PAW DFT. rev-vdW-DF2 made the structures and vibrations, from starts that learned potentials proposed, and r²SCAN+rVV10, optB88-vdW and RPBE are single points on those structures. optB88-vdW is close kin to rev-vdW-DF2, so their agreement shows little, and RPBE has no dispersion, so it binds large fragments too weakly. A star marks what is adsorbed. Each fragment is alone in its cell on a clean face, where a film that grows is crowded and rough. Energies are electronic, with no zero-point energy unless they say so. The slab is Mo48Si24, with its lowest 32 atoms held, in a cell of 1.35 nm² by 22.5 Å, with a dipole correction. Its k-mesh is 2×2 shifted for structures and 3×3 shifted for energies, which are extrapolated from a Gaussian smearing of 0.2 eV. Each energy had a search for lower electronic states. rev-vdW-DF2's also tested for a magnet, and the other methods have spin only where it found one. Free molecules and solids were relaxed in rev-vdW-DF2 too, in cells and meshes of their own, and each method has one cutoff for them and the slab. Atoms count as bonded within 1.22 times the sum of their covalent radii plus 0.1 Å, and hollows of different stacking aren't told apart. Wavenumbers are with the slab held still, so by the reduced mass the stretch of a bond to one of its atoms is too low, by up to about half where that atom is much the lighter.", "search": "The learned potential PET-MAD relaxed 32 starts, which were made by docking it at random sites. It then tried 16 changes to the lowest. Another learned potential relaxed 48 more starts. DFT relaxed 5 of the proposed structures.", "known_errors": ["Against 9 binding energies of H, O and small molecules on Ru, Rh and Ir, derived from measurements, the mean absolute error was 0.33 eV (29% of the mean size) in rev-vdW-DF2, 0.49 (43%) in r²SCAN+rVV10, 0.33 (29%) in optB88-vdW and 0.29 (25%) in RPBE. In rev-vdW-DF2, all of them were too strong. RPBE's error is mostly that of NH₃ and two alkanes, which it binds too weakly or not at all. In rev-vdW-DF2, 7 differences between them of over 0.2 eV (0.61 on average) were 25% off, and 100% had the right sign. So rev-vdW-DF2 missed our pass mark (0.2 eV and 25%, with differences under 50% off and 85% right in sign). Trends between faces are barely tested. No measured case had a halogen, a precursor or a large ligand, or was on Mo or a compound.", "A random 75 early fragments were searched again, about three times as hard and from another seed. In rev-vdW-DF2 that found a state over 0.1 eV lower (3% of a mean formation energy) in 6 of them, by at most 0.8 eV. The larger ones among them had had about 50 to 65 starts on PET-MAD, where later ones have 112."], "adsorption_energy_eV": {"reaction": "HCl(g) → HCl*", "rev-vdW-DF2": -0.29, "r²SCAN+rVV10": -0.32, "optB88-vdW": -0.3, "RPBE": 0.12, "range": "0.44 eV, 171% of their mean size (0.03 eV without RPBE)", "signs": "differ, but only by RPBE's"}, "desorption": {"about": "Whole, by detailed balance with an ideal gas, assuming that every collision sticks with no barrier, on 15 sites a nm². It may react sooner. The adsorbate's atoms vibrate harmonically on a rigid slab, with imaginary modes and those under 50 cm⁻¹ raised to that, which understates the entropy of what is loosely bound.", "°C": [200, 300, 400], "rev-vdW-DF2_zero_point_change_on_adsorbing_eV": 0.03, "free_energy_of_adsorption_at_10_Pa_eV": {"rev-vdW-DF2": [0.7, 0.9, 1.09], "r²SCAN+rVV10": [0.67, 0.87, 1.06], "optB88-vdW": [0.69, 0.89, 1.08]}, "log10_rate_constant_per_s": {"rev-vdW-DF2": [11.6, 12.0, 12.2], "r²SCAN+rVV10": [11.2, 11.7, 12.0], "optB88-vdW": [11.5, 11.9, 12.2], "range": [0.4, 0.3, 0.2]}, "unbound_at_this_structure_or_too_weakly_bound_for_a_rate_in": ["RPBE"]}, "in_rev-vdW-DF2": {"bonded": "no bond to the slab", "bonds_to_the_slab_Å": "none, and the nearest contact is 2.77 Å", "own_bonds_Å": {"Cl1–H2": 1.32}, "bader_charge_e": -0.03, "bader_charges_e": {"Cl1": -0.32, "H2": 0.29}, "work_function_eV": {"clean": 4.7, "with_it": 4.65}, "largest_move_of_a_slab_atom_Å": 0.06, "wavenumbers_cm-1": "43 73 79 261 326 2503", "poses_and_their_eV_above_it_on_the_structures_mesh": [["no bond to the slab", 0.0], ["Cl to 1 Mo", 0.01], ["no bond to the slab", 0.04]], "structure_Å": "Cl1 0.00 0.00 2.32; H2 -0.67 -0.95 1.70"}, "run_times": ["a search for a fragment's poses with the learned potential PET-MAD (74 atoms): 133 s on 16 vCPUs (AMD EPYC).", "relaxations with a learned potential, and not DFT (74 atoms): 9 s on one shared H100.", "rev-vdW-DF2 relaxation of a slab, 6 runs (72 to 74 atoms): 31 to 198 s each on 16 vCPUs (AMD EPYC).", "rev-vdW-DF2 single point on a slab, with a search for lower electronic states, 4 runs (72 to 74 atoms): 19 to 379 s each on 16 vCPUs (AMD EPYC).", "r²SCAN+rVV10 single point on a slab, with a search for lower electronic states, 2 runs (72 to 74 atoms): 95 to 176 s each on 16 vCPUs (AMD EPYC).", "optB88-vdW single point on a slab, with a search for lower electronic states, 2 runs (72 to 74 atoms): 30 to 57 s each on 16 vCPUs (AMD EPYC).", "RPBE single point on a slab, with a search for lower electronic states, 2 runs (72 to 74 atoms): 39 to 52 s each on 16 vCPUs (AMD EPYC).", "rev-vdW-DF2 force constants of an adsorbate by finite differences in the DFT code (74 atoms): 179 s on 16 vCPUs (AMD EPYC)."]}